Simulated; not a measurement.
{"formula": "Ca2Bi2O5", "space_group": "P2_1/c", "property": "electric field gradients and quadrupole couplings", "method": {"name": "r²SCAN", "program": "dft", "known_error": "In our tests on 74 crystals, 83 quadrupole couplings of various elements lay typically 10% from the measured ones, and within 25% four times in five, though small ones can be far off."}, "notes": ["The gradients are for atoms at rest. Vzz is the tensor's principal value of largest size. A coupling is the size of eQVzz/h, for the isotope's tabulated quadrupole moment Q (Stone, IAEA, INDC(NDS)-0833, 2021, and for Bi arXiv:2503.19488). A site's number counts its element's sites in the structure's order. The gradients are calculated with harder PAW data than usual, which can change the gradients at elements other than Bi by about a tenth.", "Spin–orbit coupling is left out, which can move the gradients at and beside Bi. In our tests it moved some heavy elements' by next to nothing, and Bi's in Bi₂Se₃ by over half.", "The remaining notes are on the crystal's structure and ground state.", "With spin–orbit coupling a gap in r²SCAN is usually too narrow, so it needn't be nearer the real one than the gap without."], "values": {"sites": {"Ca": {"Vzz_1e21_V_per_m2": 3.64, "asymmetry": 0.66, "isotope": "43Ca", "quadrupole_coupling_size_MHz": 3.59, "highest_NQR_line_MHz": 0.734}, "Bi": {"Vzz_1e21_V_per_m2": -60.4, "asymmetry": 0.57, "Vzz_axis": "at 41° to its shortest bond (to O)", "isotope": "209Bi", "quadrupole_coupling_size_MHz": 616, "highest_NQR_line_MHz": 100.0}, "O1": {"Vzz_1e21_V_per_m2": 6.96, "asymmetry": 0.22, "isotope": "17O", "quadrupole_coupling_size_MHz": 4.31, "highest_NQR_line_MHz": 1.28}, "O2": {"Vzz_1e21_V_per_m2": 6.9, "asymmetry": 0.62, "isotope": "17O", "quadrupole_coupling_size_MHz": 4.27, "highest_NQR_line_MHz": 1.2}, "O3": {"Vzz_1e21_V_per_m2": 6.71, "asymmetry": 0.11, "isotope": "17O", "quadrupole_coupling_size_MHz": 4.15, "highest_NQR_line_MHz": 1.24}}}, "structure": {"cell": {"a": 7.034, "b": 6.665, "c": 6.243, "beta": 104.15}, "sites": [["Ca", "4e", 0.3892, 0.0811, 0.2093], ["Bi", "4e", 0.1235, 0.6187, 0.2297], ["O", "2a", 0, 0, 0], ["O", "4e", 0.3104, 0.6779, 0.9396], ["O", "4e", 0.3339, 0.1041, 0.8197]], "relaxed_in": "r²SCAN", "starting_structure": "a guess, made by putting other elements into another crystal's structure, and relaxing or resizing it with learned potentials"}, "ground_state": {"method": "r²SCAN", "program": "dft", "energy_above_hull_meV_per_atom": 51, "magnetic_order": "none"}, "notes_on_the_results": {"notes": ["By Löwdin's projections, Bi's p orbital along the axis of Vzz holds 0.75 electrons, and the two across it 0.57 each on average. These counts move charge from anions to cations, so they compare only between sites with like neighbours, and to about 0.03 electron. In our tests an imbalance of under 0.2 electron followed the gradient poorly.", "The remaining notes are on the crystal's structure and ground state.", "Another structure of this formula, one from the Materials Project in space group P-1, lies 44 meV per atom below the crystal.", "Without spin–orbit coupling, a wide gap in r²SCAN of an oxide of Bi is typically within about 10% of the measured edge of absorption."]}, "run_times": {"this_property": ["r²SCAN single point with electric field gradients (18 atoms, 150 k-points, 800 eV cutoff): 20 s on 16 vCPUs (AMD EPYC).", "r²SCAN single point (18 atoms, 150 k-points): 13 s on 16 vCPUs (AMD EPYC).", "Together these used 8.8 vCPU-minutes."]}}